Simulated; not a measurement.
{"formula": "Cu6OF11", "space_group": "P1", "property": "orbital make-up of the electronic states", "method": {"name": "r²SCAN, with Löwdin's projections of the states", "program": "our DFT code", "known_error": "In our tests on 61 crystals, our DFT code and VASP agreed within 0.05 eV on a centre and 1 point on a share nine times in ten, but another choice of orbitals often changes a share by 10 to 60% of itself, and typically moves a centre by 0.1 eV, or by 0.3 for an early metal's d and 0.7 for a metal's p."}, "notes": ["Our DFT code projects the states on free atoms' orbitals, made orthogonal by Löwdin's method, and our own script averages over energy, so counts and shares are approximate.", "A shell's centre is the mean energy of the middle 80% of its filled states, over all its element's atoms, and its marks are the means around their 10% and 90% points. Its count includes its share of the bonds, so a formally empty shell has one too.", "What a shell has below the lowest energy that is counted, as in the 2s bands of N, O and F, is left out, so its count can be short.", "Energies are from the valence-band top, and states are counted down to −12 eV. A shell may have gaps between its marks, so its centre is a mean and needn't be a level. Weight in a distant band can pull a mark far out, and the centre too.", "The shares of the highest filled and the lowest empty state are means over any states that are degenerate with them. Those within 0.3 eV can differ, since a flatter band nearby can outweigh that state.", "The rest of the states lies in shells that aren't named, such as most elements' outer s, or in no orbital, as between the atoms. Most metals' empty p shells aren't projected on, so their neighbours' counts and shares take in part of that weight.", "The remaining notes are on the crystal's structure and ground state.", "r²SCAN can choose the wrong magnetic order, or give one to a crystal that really has none."], "caution": "The crystal's structure or ground state is in some doubt; see the notes after the results.", "structure": {"cell": {"a": 3.2, "b": 4.571, "c": 13.791, "alpha": 88.78, "beta": 89.32, "gamma": 84.12}, "sites": [["Cu", "1a", 0, 0, 0], ["Cu", "1a", 0.0083, 0.0267, 0.6598], ["Cu", "1a", 0.4614, 0.4699, 0.5067], ["Cu", "1a", 0.4932, 0.4896, 0.1688], ["Cu", "1a", 0.5101, 0.5096, 0.8312], ["Cu", "1a", 0.9861, 0.9791, 0.3376], ["O", "1a", 0.4981, 0.2209, 0.6119], ["F", "1a", 0.0144, 0.7207, 0.568], ["F", "1a", 0.0328, 0.7004, 0.2357], ["F", "1a", 0.0506, 0.722, 0.898], ["F", "1a", 0.4416, 0.7569, 0.4033], ["F", "1a", 0.4544, 0.7809, 0.0671], ["F", "1a", 0.4876, 0.8046, 0.7309], ["F", "1a", 0.5318, 0.1977, 0.2702], ["F", "1a", 0.5442, 0.2195, 0.9334], ["F", "1a", 0.9333, 0.2601, 0.4388], ["F", "1a", 0.9527, 0.2787, 0.1016], ["F", "1a", 0.9715, 0.2951, 0.7677]], "relaxed_in": "r²SCAN", "starting_structure": "a calculated one from the Materials Project"}, "values": {"filled_shells": {"Cu 3d": {"electrons_per_atom": 9.1, "centre_eV": -2.33, "lower_mark_eV": -5.4, "upper_mark_eV": -0.7}, "O 2p": {"electrons_per_atom": 4.9, "centre_eV": -2.96, "lower_mark_eV": -6.0, "upper_mark_eV": -0.6}, "F 2p": {"electrons_per_atom": 5.7, "centre_eV": -4.51, "lower_mark_eV": -6.5, "upper_mark_eV": -1.9}}, "shares_within_0.3_eV_of_the_valence_band_top_percent": {"Cu 3d": 75, "F 2p": 19, "O 2p": 2, "the rest": 3}, "shares_within_0.3_eV_of_the_conduction_band_bottom_percent": {"Cu 3d": 52, "O 2p": 33, "F 2p": 12, "the rest": 3}, "shares_of_the_highest_filled_state_percent": {"Cu 3d": 72, "F 2p": 24, "O 2p": 1, "the rest": 3}, "shares_of_the_lowest_empty_state_percent": {"Cu 3d": 51, "O 2p": 37, "F 2p": 8, "the rest": 4}}, "ground_state": {"method": "r²SCAN", "program": "our DFT code", "energy_above_hull_meV_per_atom": 39, "magnetic_order": "antiferromagnetic"}, "notes_on_the_results": {"notes": ["The remaining notes are on the crystal's structure and ground state.", "Without a U, the gap in r²SCAN of a compound with moments on an open d shell can be several times too narrow."]}, "run_times": {"this_property": ["Our DFT code, r²SCAN single point with density of states (36 atoms, 108 k-points, 440-point k-mesh for the density of states, spin-polarised): 21 min on 16 vCPUs (AMD EPYC)."]}}